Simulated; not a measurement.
{"formula": "Nb4Mo2Ga3C3", "space_group": "C2/c", "property": "plasma frequency and Fermi velocity", "method": {"name": "r²SCAN", "program": "The DFT code and BoltzTraP2 26.3.1", "known_error": "In our tests on 28 metals, its plasma frequencies missed the measured ones by 13% in the median and were mostly too high, most of all in the magnets Fe and FeSn, at 1.7 and 2.6 times the measured."}, "notes": ["BoltzTraP2 interpolated the bands from 468 irreducible k-points. The sums over the Fermi surface are at 300 K, without spin–orbit coupling. The plasma frequency is Drude's, unscreened. All electrons are taken to have one mean free path λ, which isn't calculated. Correlations that make electrons heavier are left out."], "values": {"plasma_frequency_eV": 3.34, "rms_fermi_velocity_1e5_m_per_s": 3.64, "resistivity_times_mean_free_path_1e-16_ohm_m2": 17.5, "lowest_plasma_frequency_eV": 2.11, "highest_plasma_frequency_eV": 3.87, "resistivity_times_mean_free_path_along_best_axis_1e-16_ohm_m2": 13.5, "resistivity_times_mean_free_path_along_worst_axis_1e-16_ohm_m2": 36.0}, "structure": {"cell": {"a": 9.386, "b": 5.42, "c": 13.597, "beta": 103.36}, "sites": [["Nb", "8f", 0.1143, 0.0847, 0.0924], ["Nb", "8f", 0.2197, 0.0824, 0.4076], ["Mo", "8f", 0.0546, 0.4174, 0.9162], ["Ga", "4e", 0, 0.8892, 0.25], ["Ga", "8f", 0.1524, 0.4315, 0.2507], ["C", "4c", 0.25, 0.25, 0], ["C", "8f", 0.0844, 0.2467, 0.5]], "relaxed_in": "r²SCAN", "starting_structure": "a calculated one from the Open Quantum Materials Database"}, "ground_state": {"method": "r²SCAN", "program": "dft", "energy_above_hull_meV_per_atom": 42, "magnetic_order": "none"}, "notes_on_the_results": {"notes": ["The plasma frequency is 3.87 eV along a, 3.75 along b and 2.11 normal to the ab plane, with a root mean square of 3.34. On their own k-mesh, these sums have 0.45 states per eV and atom at the Fermi level.", "The resistivity times λ is 13.5 × 10⁻¹⁶ Ω m² at 2° from a, 14.4 along b and 36.0 at 2° from the normal to the ab plane, with a harmonic mean of 17.5."]}, "run_times": {"this_property": ["r²SCAN single point with band energies, 5 runs (24 atoms, 144 k-points): from 38 s (bands at 70 k-points) to 2.5 min (bands at 468 k-points) on 16 vCPUs, summing to 6.3 min.", "BoltzTraP2, band interpolation and Boltzmann transport, 3 runs (24 atoms, 12 bands): from 3 s (189 irreducible k-points) to 5 s (468 irreducible k-points) on 4 vCPUs (AMD EPYC), summing to 12 s.", "Together these used 1.7 vCPU-hours."]}}